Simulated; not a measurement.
{"property": "hyperfine couplings of a paramagnetic defect, as ESR and ENDOR would see them", "host": "wurtzite AlN", "formula": "AlN", "defect": "Si on a site of N", "symbol": "Si_N", "charge": 0, "spin_S": "1/2", "method": "Every coupling is calculated by DFT, and not measured, in the plane-wave PAW program VASP 6.6.1 (a patched build), with the tensors as in Szász, Hornos, Marsman and Gali (Phys. Rev. B 88, 075202). Each is under its method's name: the screened hybrid HSE06; DD-PBE0, an unscreened hybrid with a share of 1/ε∞ = 0.236 of exact exchange (with ε∞ from r²SCAN in our DFT code); the meta-GGA r²SCAN; or the GGA PBEsol. With less exact exchange a trapped carrier tends to spread further. The cell has 160 sites, on r²SCAN's lattice from our DFT code, with the Γ point alone, a cutoff of 400 eV and the PAW files Al_GW, N and Si_GW. The starting structure and the spin came from an earlier search over sites, shapes and spins, in r²SCAN and HSE06 in our DFT code. HSE06 relaxed it at that spin, aiming at forces under 0.05 eV/Å. Each method was then made self-consistent at that one structure and spin, from HSE06's orbitals. To show the one k-point's error, which is probably smaller in the hybrids, PBEsol was also run on a 2×2×2 Monkhorst–Pack mesh. The contact term includes VASP's perturbative term for the core's polarisation at N, which VASP finds with a GGA's potential in every method. It leaves out the frozen core's polarisation at Al and Si. The calculation is scalar-relativistic, with no spin–orbit coupling, and so has no g shift and no orbital term. It has no vibrations either. Nuclear spins, moments and abundances are from EasySpin's table, after Stone (IAEA INDC(NDS)-0658 and 0650).", "lab_check": "For nuclei other than transition-metal guests' own, the method passed its check against 73 measured couplings of 45 centres: HSE06's median error in a coupling's size was 7%, with 65 within 30%. DD-PBE0's was 7%, r²SCAN's 10% and PBEsol's 19%. HSE06's median error in 16 measured quadrupole couplings' sizes was 8%, and 58 of 71 centres had the point group of their source's model. Signs weren't checked, and many of the measured values were read from abstracts or from others' tables. Another 8 measured centres have no finished calculation.", "known_error": "In tests in HSE06 on a few centres, the largest coupling of the atom with the most spin changed by up to 7% in a cell twice as large (5 centres, in SiC, AlN, Si₃N₄ and HfO₂), by up to 3% with a higher cutoff and finer grids (9 centres), and by under 1% when relaxed further (10). In the first two of those tests, weaker couplings changed by up to 11% and 6%. All of those were at the Γ point. For five more centres in smaller cells of InGaZnO₄, In₂O₃ and ZnO, three of them at a mean-value point, the higher cutoff and finer grids changed none by over 4%. In narrower gaps the spin reaches further, and the errors are larger: for Se⁺ in Si, in PBEsol, 512 sites on a mesh changed the nearest Si's coupling by about 20%, and a weaker one by over a factor of two. Each PAW file was tested on a few small radicals or free ions, against all-electron X2C in PySCF in the same functional, with the coupling's operator by our own code. Each isotope below has VASP's error in a for the worst test with s-like spin, and for the worst with pure p or d spin, whose a comes from polarisation alone, where there was such a test. Those errors are percentages of the all-electron HSE06 value, and a positive one lies on the side away from zero. With p or d spin, much of r²SCAN's and PBEsol's difference from HSE06 in a is this error in the core's treatment, so b and the atoms' spins compare the functionals more fairly. The field gradients weren't tested in that way. Quadrupole couplings of B, Zn, Ga, Ge and In may be somewhat off. Searching 47 defects again, with three times the random moves, found a state that was over 0.1 eV lower at 5 of their 154 stable charges (3%), all in oxides.", "definitions": "Couplings are for H = S·A·I, with the state's whole spin S, and include the sign of the isotope's magnetic moment. The isotropic part a is the contact term. The axial part b is half of the dipolar principal value of largest size, so an axial tensor has a + 2b along its axis and a − b across it. At g = 2, 28.0 MHz splits a line by 1 mT. Vzz is the electric field gradient's principal value of largest size, and η is |Vxx − Vyy|/|Vzz|. In the methods other than HSE06, b and Vzz are from the principal values whose axes lie nearest to HSE06's. An atom's spin is the net spin, in electrons, of all the space that is nearer to it than to any other atom, so a vacancy's is shared among its neighbours. The parts by angular momentum are those within its PAW sphere, which misses much of a diffuse orbital and can take in some of a neighbour's. Places are in Å from the defect's middle. They and the axes are in the Cartesian frame of the primitive cell below. A small v is a vacancy.", "notes": ["The quadrupole coupling of Al may be somewhat too small, through its PAW file."], "structure_in_HSE06": {"in_words": "One Si lies on a 4-fold site of N, with 4 Al at 2.22 to 2.27 Å.", "atoms_as_element_x_y_z_spin": ["Si 0.00 0.00 0.00 0.47", "Al -0.03 -2.07 0.82 0.01", "Al 0.03 0.04 -2.25 0.00", "Al 1.76 1.16 0.82 0.11", "Al -1.77 1.13 0.86 0.12"]}, "spin_on_all_atoms_by_element": {"HSE06": {"Al": 0.26, "N": 0.27, "Si": 0.47}, "DD-PBE0": {"Al": 0.26, "N": 0.27, "Si": 0.47}, "r²SCAN": {"Al": 0.25, "N": 0.28, "Si": 0.46}, "PBEsol": {"Al": 0.26, "N": 0.31, "Si": 0.44}, "PBEsol on the mesh": {"Al": 0.27, "N": 0.3, "Si": 0.44}}, "isotopes": {"²⁹Si": {"I": "1/2", "γ/2π_MHz/T": -8.465, "natural_abundance_percent": 4.6832, "tests_on_radicals": {"with s-like spin": {"all_electron_a_in_HSE06_MHz": -416, "VASP's_error_percent": {"HSE06": 1, "r²SCAN": -5, "PBEsol": 2}}, "with pure p spin": {"all_electron_a_in_HSE06_MHz": -145, "VASP's_error_percent": {"HSE06": 3, "r²SCAN": -15, "PBEsol": 8}}, "VASP's_error_in_b_in_HSE06_percent": -1}}, "²⁷Al": {"I": "5/2", "γ/2π_MHz/T": 11.103, "Q_barn": 0.1466, "natural_abundance_percent": 100.0, "tests_on_radicals": {"with s-like spin": {"all_electron_a_in_HSE06_MHz": 640, "VASP's_error_percent": {"HSE06": -1, "r²SCAN": -5, "PBEsol": 0}}, "with pure p spin": {"all_electron_a_in_HSE06_MHz": -118, "VASP's_error_percent": {"HSE06": 4, "r²SCAN": 11, "PBEsol": -4}}, "VASP's_error_in_b_in_HSE06_percent": 0}}, "¹⁴N": {"I": "1", "γ/2π_MHz/T": 3.078, "Q_barn": 0.02044, "natural_abundance_percent": 99.632, "tests_on_radicals": {"with s-like spin": {"all_electron_a_in_HSE06_MHz": 127, "VASP's_error_percent": {"HSE06": 2, "r²SCAN": 13, "PBEsol": 5}}, "with pure p spin": {"all_electron_a_in_HSE06_MHz": 26.2, "VASP's_error_percent": {"HSE06": 6, "r²SCAN": 67, "PBEsol": 22}}, "VASP's_error_in_b_in_HSE06_percent": 3}}}, "about_the_shells": "No symmetry was imposed on the runs. The approximate point group has those of the crystal's operations that keep the nearby atoms within 0.07 Å (0.2 Å in a flexible network, if its bonds match), and the main spins and their couplings within 15%, in HSE06 or on a mesh if one was run. Spins and tensors are averaged over it, since the supercell and its k-point often have less symmetry than the defect. Where they split like nuclei by more than that, the group found is too low. A shell is the nuclei of one element that lie about as far from the defect's middle and whose principal values match within about 5% of the largest, by symmetry or by chance. Its values are their mean, and its place, neighbours and axis are those of one of them. Only the defect's own atoms, those with the most spin and the most strongly coupled are given, and none that lies nearly as close to the defect's image in the next cell. The values are for one frozen structure, whose spin can be gathered on fewer atoms than ESR finds. A real centre that hops or tunnels between like distortions shows their average, and one on another of the host's sites may differ.", "approximate_point_group": "C1", "shells": [{"nucleus": "²⁹Si", "count": 1, "role": "the defect's own and the one with the most spin in HSE06", "place_Å": "0.00 0.00 0.00", "neighbours": "4 Al at 2.22 to 2.27 Å", "spin_on_each_atom": {"HSE06": 0.467, "DD-PBE0": 0.466, "r²SCAN": 0.464, "PBEsol": 0.436, "PBEsol on the mesh": 0.438}, "spin_in_its_sphere_in_HSE06": {"s": 0.004, "p": 0.221, "d": 0.006}, "axial_b_MHz": {"HSE06": -71.9, "DD-PBE0": -71.8, "r²SCAN": -71.4, "PBEsol": -66.8, "PBEsol on the mesh": -66.9}, "principal_values_in_HSE06_MHz": [-141, 75.0, 73.7], "axis_of_b_in_HSE06": "0.98 -0.14 0.14"}, {"nucleus": "²⁷Al", "count": 1, "place_Å": "-1.77 1.13 0.86", "from_the_nearest_atom_with_the_most_spin_Å": 2.27, "neighbours": "3 N at 1.86 to 1.89 Å and 1 Si at 2.27 Å", "spin_on_each_atom": {"HSE06": 0.122, "DD-PBE0": 0.121, "r²SCAN": 0.118, "PBEsol": 0.109, "PBEsol on the mesh": 0.109}, "spin_in_its_sphere_in_HSE06": {"s": 0.013, "p": 0.042, "d": 0.014}, "isotropic_a_MHz": {"HSE06": 107, "DD-PBE0": 106, "r²SCAN": 105, "PBEsol": 90.8, "PBEsol on the mesh": 93.2}, "axial_b_MHz": {"HSE06": 18.3, "DD-PBE0": 18.3, "r²SCAN": 17.6, "PBEsol": 16.1, "PBEsol on the mesh": 15.9}, "principal_values_in_HSE06_MHz": [143, 89.0, 87.8], "axis_of_b_in_HSE06": "0.77 -0.50 -0.39", "quadrupole_coupling_eQVzz/h_MHz": {"HSE06": 6.1, "DD-PBE0": 6.1, "r²SCAN": 5.33, "PBEsol": 5.39, "PBEsol on the mesh": 5.39}, "η_in_HSE06": 0.52}, {"nucleus": "²⁷Al", "count": 1, "place_Å": "1.76 1.16 0.82", "from_the_nearest_atom_with_the_most_spin_Å": 2.26, "neighbours": "3 N at 1.85 to 1.89 Å and 1 Si at 2.26 Å", "spin_on_each_atom": {"HSE06": 0.11, "DD-PBE0": 0.11, "r²SCAN": 0.106, "PBEsol": 0.1, "PBEsol on the mesh": 0.1}, "spin_in_its_sphere_in_HSE06": {"s": 0.011, "p": 0.037, "d": 0.013}, "isotropic_a_MHz": {"HSE06": 92.1, "DD-PBE0": 91.8, "r²SCAN": 88.5, "PBEsol": 77.4, "PBEsol on the mesh": 79.5}, "axial_b_MHz": {"HSE06": 16.5, "DD-PBE0": 16.5, "r²SCAN": 15.8, "PBEsol": 14.5, "PBEsol on the mesh": 14.5}, "principal_values_in_HSE06_MHz": [125, 76.2, 74.9], "axis_of_b_in_HSE06": "0.76 0.54 0.35", "quadrupole_coupling_eQVzz/h_MHz": {"HSE06": 5.24, "DD-PBE0": 5.24, "r²SCAN": 4.54, "PBEsol": 4.66, "PBEsol on the mesh": 4.71}, "η_in_HSE06": 0.78}, {"nucleus": "¹⁴N", "count": 2, "place_Å": "3.13 0.08 0.10", "from_the_nearest_atom_with_the_most_spin_Å": 3.13, "neighbours": "4 Al at 1.88 to 1.91 Å", "spin_on_each_atom": {"HSE06": 0.073, "DD-PBE0": 0.073, "r²SCAN": 0.074, "PBEsol": 0.077, "PBEsol on the mesh": 0.07}, "spin_in_its_sphere_in_HSE06": {"s": 0.005, "p": 0.049}, "isotropic_a_MHz": {"HSE06": 13.6, "DD-PBE0": 13.5, "r²SCAN": 15.6, "PBEsol": 11.1, "PBEsol on the mesh": 12.3}, "core's_part_of_a_in_HSE06_MHz": -3.62, "axial_b_MHz": {"HSE06": 3.81, "DD-PBE0": 3.82, "r²SCAN": 3.91, "PBEsol": 3.9, "PBEsol on the mesh": 3.39}, "principal_values_in_HSE06_MHz": [21.2, 9.82, 9.77], "axis_of_b_in_HSE06": "1.00 0.03 -0.03", "quadrupole_coupling_eQVzz/h_MHz": {"HSE06": 0.27, "DD-PBE0": 0.27, "r²SCAN": 0.28, "PBEsol": 0.24, "PBEsol on the mesh": 0.24}, "η_in_HSE06": 0.36}, {"nucleus": "²⁷Al", "count": 1, "place_Å": "-0.03 -2.07 0.82", "from_the_nearest_atom_with_the_most_spin_Å": 2.22, "neighbours": "3 N at 1.87 to 1.88 Å and 1 Si at 2.22 Å", "spin_on_each_atom": {"HSE06": 0.011, "DD-PBE0": 0.011, "r²SCAN": 0.01, "PBEsol": 0.013, "PBEsol on the mesh": 0.015}, "spin_in_its_sphere_in_HSE06": {"s": -0.002, "p": -0.002, "d": 0.003}, "isotropic_a_MHz": {"HSE06": -14.9, "DD-PBE0": -14.8, "r²SCAN": -15.7, "PBEsol": -11.8, "PBEsol on the mesh": -11.0}, "axial_b_MHz": {"HSE06": 1.18, "DD-PBE0": 1.16, "r²SCAN": 1.23, "PBEsol": 1.06, "PBEsol on the mesh": 1.19}, "principal_values_in_HSE06_MHz": [-16.6, -15.5, -12.5], "axis_of_b_in_HSE06": "0.65 0.76 -0.08", "quadrupole_coupling_eQVzz/h_MHz": {"HSE06": -2.3, "DD-PBE0": -2.3, "r²SCAN": -2.65, "PBEsol": -2.27, "PBEsol on the mesh": -2.1}, "η_in_HSE06": 0.83}, {"nucleus": "²⁷Al", "count": 1, "place_Å": "0.03 0.04 -2.25", "from_the_nearest_atom_with_the_most_spin_Å": 2.25, "neighbours": "3 N at 1.88 to 1.89 Å and 1 Si at 2.25 Å", "spin_on_each_atom": {"HSE06": 0.002, "DD-PBE0": 0.002, "r²SCAN": 0.001, "PBEsol": 0.005, "PBEsol on the mesh": 0.006}, "spin_in_its_sphere_in_HSE06": {"s": -0.002, "p": -0.003, "d": 0.001}, "isotropic_a_MHz": {"HSE06": -14.7, "DD-PBE0": -14.6, "r²SCAN": -14.9, "PBEsol": -12.0, "PBEsol on the mesh": -11.4}, "axial_b_MHz": {"HSE06": 0.45, "DD-PBE0": 0.44, "r²SCAN": 0.42, "PBEsol": 0.35, "PBEsol on the mesh": 0.47}, "principal_values_in_HSE06_MHz": [-15.5, -14.8, -13.8], "quadrupole_coupling_eQVzz/h_MHz": {"HSE06": 2.05, "DD-PBE0": 2.05, "r²SCAN": 1.67, "PBEsol": 1.99, "PBEsol on the mesh": 2.06}, "η_in_HSE06": 0.61}, {"nucleus": "²⁷Al", "count": 2, "caution": "Some of these results are doubtful; see the notes after them.", "place_Å": "4.69 0.95 0.69", "from_the_nearest_atom_with_the_most_spin_Å": 4.84, "neighbours": "4 N at 1.87 to 1.90 Å", "spin_on_each_atom": {"HSE06": 0.006, "DD-PBE0": 0.006, "r²SCAN": 0.006, "PBEsol": 0.007, "PBEsol on the mesh": 0.009}, "spin_in_its_sphere_in_HSE06": {"s": 0.001, "p": 0.003, "d": 0.002}, "isotropic_a_MHz": {"HSE06": 5.12, "DD-PBE0": 5.3, "r²SCAN": 7.48, "PBEsol": 6.36, "PBEsol on the mesh": 18.6}, "axial_b_MHz": {"HSE06": 1.74, "DD-PBE0": 1.76, "r²SCAN": 1.79, "PBEsol": 1.93, "PBEsol on the mesh": 1.75}, "principal_values_in_HSE06_MHz": [8.6, 3.39, 3.36], "axis_of_b_in_HSE06": "0.85 0.43 0.30", "quadrupole_coupling_eQVzz/h_MHz": {"HSE06": 2.16, "DD-PBE0": 2.16, "r²SCAN": 2.12, "PBEsol": 2.05, "PBEsol on the mesh": 2.11}, "η_in_HSE06": 0.99, "notes_on_the_results": {"caution": ["Between the one k-point and the mesh, PBEsol differs by over a third in this shell's largest hyperfine coupling, so every method is rough there."]}}, {"nucleus": "¹⁴N", "count": 1, "place_Å": "-1.60 0.98 -2.51", "from_the_nearest_atom_with_the_most_spin_Å": 3.13, "neighbours": "4 Al at 1.87 to 1.89 Å", "spin_on_each_atom": {"HSE06": 0.025, "DD-PBE0": 0.025, "r²SCAN": 0.029, "PBEsol": 0.029, "PBEsol on the mesh": 0.032}, "spin_in_its_sphere_in_HSE06": {"s": 0.002, "p": 0.016}, "isotropic_a_MHz": {"HSE06": 4.11, "DD-PBE0": 4.04, "r²SCAN": 5.1, "PBEsol": 3.58, "PBEsol on the mesh": 4.05}, "core's_part_of_a_in_HSE06_MHz": -1.16, "axial_b_MHz": {"HSE06": 1.31, "DD-PBE0": 1.31, "r²SCAN": 1.53, "PBEsol": 1.47, "PBEsol on the mesh": 1.59}, "principal_values_in_HSE06_MHz": [6.73, 2.82, 2.77], "axis_of_b_in_HSE06": "0.47 -0.36 0.80", "quadrupole_coupling_eQVzz/h_MHz": {"HSE06": -0.57, "DD-PBE0": -0.57, "r²SCAN": -0.54, "PBEsol": -0.5, "PBEsol on the mesh": -0.47}, "η_in_HSE06": 0.85}], "agreement_between_methods": {"about": "Each is against HSE06. The overlap is 1 − Σ|s − s′|/Σ(|s| + |s′|) over all atoms, and is 1 where their spins are the same. The counts and the mean are over the shells above that have a principal value of 5 MHz or more in HSE06, and the mean is of the changes' sizes, in the principal value whose axis lies nearest to that of HSE06's largest. DD-PBE0 has nearly HSE06's share of exact exchange in this host, so their agreement is little test.", "DD-PBE0": {"overlap_of_the_atoms'_spins": 1.0, "shells_with_the_same_sign_of_a": "8 of 8", "same_strongest_shell": true, "mean_change_in_the_largest_principal_value_percent": 1}, "r²SCAN": {"overlap_of_the_atoms'_spins": 0.98, "shells_with_the_same_sign_of_a": "7 of 8", "same_strongest_shell": false, "mean_change_in_the_largest_principal_value_percent": 11}, "PBEsol": {"overlap_of_the_atoms'_spins": 0.95, "shells_with_the_same_sign_of_a": "7 of 8", "same_strongest_shell": false, "mean_change_in_the_largest_principal_value_percent": 14}}, "host_crystal": {"space_group": "P6_3mc", "primitive_cell_Å": ["3.1071 0.0000 0.0000", "-1.5536 2.6908 0.0000", "0.0000 0.0000 4.9789"], "supercell_matrix": [[-4, 0, 0], [1, -2, 2], [2, 5, 0]], "nearest_image_Å": 12.4}, "run_times": ["a rough start in PBEsol or PBEsol+U, an HSE06 relaxation, and the couplings in HSE06 and then in the three other methods, and in PBEsol on a mesh, in VASP (160 atoms): 3,297 s on 16 vCPUs (AMD EPYC)."]}